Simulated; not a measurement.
{"material": "amorphous Zr₂Al₂O₇", "defect": "Cl in place of O", "method": "These results are calculated by density functional theory, in the hybrid HSE06 unless a key names another functional. The film is modelled by 6 periodic cells, with no surface, which were chosen from 8 for a low energy and a wide gap. First the learned potential PET-MAD-S 1.6 quenched them from the melt at about 60 K/ps, with springs to keep hot anions from pairing. r²SCAN then aged each by keeping whichever of over 100 local disturbances lowered it, and r²SCAN+rVV10 relaxed it to zero stress. Plain r²SCAN then relaxed its atoms once more. Each site is a random O atom of a cell. The film only relaxes about the defect, and isn't melted or annealed with it, so an impurity that was there during growth may be bonded otherwise. Our plane-wave PAW DFT code relaxed each charge at fixed volume and spin, first in r²SCAN (500 eV) from distorted starts and from the neighbouring charges' structures, and then in HSE06 (450 eV) from the best of those, at Γ. Spin–orbit coupling and zero-point motion are left out. Charged cells have Kumagai and Oba's correction, and vertical levels that of Gake et al., both in our own code, with the film's dielectric constants from perturbation theory in r²SCAN, at Γ in one to three of its cells.", "known_error": "In our tests, mostly on vacancies, H and main-group guests in oxides and nitrides, a site's thermodynamic level in HSE06 moved by 0.05 eV in VASP at the same structures (root mean square), by 0.2 in a cell four times as large, and by 0.2 with 60% more starts, which moved a mean of six sites by 0.1. Most hardly moved, and a few by 1 eV or more. Those starts moved HSE06's vertical levels by 0.4 eV, and formation energies in both HSE06 and r²SCAN by 0.2, apart from two sites in Si₃N₄. Where we compared them, HSE06's gaps of such cells lay from about 1.5 eV under measured ones (SiO₂ and AlN) to about 1 over (Nb₂O₅), so whether a level near an edge is in a real film's gap isn't settled.", "check_against_measurements": "In HSE06, eleven vertical levels in amorphous oxides were 0.9 eV from measured absorption, photoemission and detrapping energies (root mean square), which misses our bar of 0.6, though an absorption also has the attraction that these leave out. The error in a change was 1.2 eV, against 2.1 for predicting none. HSE06's thermodynamic levels in two silicate glasses failed against redox potentials in melts: under 80% of pairs were in order, and changes were worse than predicting none. A melt compensates each charge and these cells don't, and the errors follow the defect's charge, by about 1 eV for each unit.", "definitions": "A level is the Fermi level at which two relaxed charges are equal in energy, whatever barrier lies between them. A vertical level keeps the atoms of its first charge, and has no attraction between electron and hole. Each method's edges are its own highest filled and lowest empty levels of the same cell with nothing added. They can be tail states, and they and the film's own traps can lie on the miscoordinated atoms that a fast quench leaves. U is the level at which a charge gains an electron less that at which it loses one. It is given only at sites where every carrier is on or beside the defect, so its mean needn't be the difference of the mean levels. A carrier counts as spread if under about half of it lies in a sphere of 15 atoms' volume. So small a cell can't hold a shallow, hydrogen-like state. A state with no unpaired electron is spin-restricted. Each method has its own state of each charge, which is the lowest that it found, except that one with a spread carrier has to be 0.7 eV lower to count, and one with a carrier trapped elsewhere 0.5 eV. Charges that weren't tried can be lower, as the film itself can trap further carriers. A bond is any contact within 0.45 Å of the covalent radii's sum that no third atom bridges at over 80°. Formation energies have the Fermi level at the method's own valence edge, and exchange atoms with Cl₂ molecules and O₂ molecules. They leave out what the glass itself gained, where undoing the defect shows a gain. An atom's spin or share is that in its Voronoi cell.", "charges_tried": ["+1", "0", "−1"], "site": "4 of 6", "place_angstrom": [1.82, 1.35, 8.07], "bonds_of_the_O_that_was_there_in_r2scan": "Al at 1.74, Al at 1.90, Zr at 2.09 Å", "the_host_cells_atoms_by_number_of_bonds_in_r2scan": {"Al": {"4": 10, "5": 8, "6": 2}, "O": {"2": 2, "3": 54, "4": 13, "5": 1}, "Zr": {"5": 1, "6": 8, "7": 10, "8": 1}}, "structure_before_relaxing_made_from_the_r2scan_host": {"lattice_angstrom": [[10.825, 0.363, -0.146], [0.36, 10.8, 0.11], [-0.147, 0.114, 10.931]], "positions_angstrom": {"Al1": [8.62, 1.6, 8.9], "Al2": [7.58, 10.21, 0.3], "Al3": [9.9, 3.07, 6.56], "Al4": [7.28, 7.01, 9.49], "Al5": [2.55, 7.29, 1.94], "Al6": [4.23, 2.61, 1.33], "Al7": [7.4, 5.77, 1.21], "Al8": [0.47, 0.32, 7.69], "Al9": [0.63, 0.97, 4.49], "Al10": [3.41, 1.1, 4.15], "Al11": [5.43, 6.5, 3.53], "Al12": [4.3, 4.5, 7.26], "Al13": [2.96, 9.18, 3.81], "Al14": [6.0, 3.12, 3.83], "Al15": [-0.04, 1.85, 0.77], "Al16": [7.26, 8.46, 2.86], "Al17": [5.66, 9.37, 5.38], "Al18": [8.4, 4.58, 8.65], "Al19": [2.14, 2.72, 6.81], "Al20": [8.94, 8.15, 7.1], "O21": [10.21, 2.54, 4.97], "O22": [6.53, 9.32, 1.5], "O23": [3.67, 8.76, 9.24], "O24": [0.43, 10.71, 1.55], "O25": [4.21, 10.71, 0.08], "O26": [4.81, 0.51, 8.17], "O27": [4.79, 2.16, 4.75], "O28": [2.15, 1.82, 5.27], "O29": [8.53, 4.0, 7.0], "O30": [3.69, 6.69, 3.3], "O31": [4.61, 6.11, 6.29], "O32": [0.76, 6.1, 5.64], "O33": [2.18, 10.78, 3.63], "O34": [6.29, 4.76, 0.22], "O35": [-0.23, 4.74, 3.29], "O36": [3.4, 4.2, 1.33], "O37": [8.05, 9.9, 3.7], "O38": [4.32, 10.17, 4.61], "O39": [8.63, 4.89, 4.64], "O40": [10.26, 11.22, 3.91], "O41": [4.17, 5.38, 8.77], "O42": [3.5, 7.03, 0.4], "O43": [6.34, 9.62, 10.0], "O44": [1.32, 6.0, 1.52], "O45": [7.97, 8.26, 8.53], "O46": [9.11, 2.29, 1.45], "O47": [7.23, 1.41, 7.67], "O48": [8.36, 7.0, 5.92], "O49": [5.66, 8.69, 7.03], "O50": [9.15, 9.68, 1.04], "O51": [2.59, 8.17, 5.22], "O52": [3.8, 2.76, 7.63], "O53": [1.46, 5.86, 9.66], "O54": [1.82, 1.6, 0.18], "O55": [6.36, 6.85, 2.08], "O56": [3.65, 8.99, 2.11], "O57": [10.57, 7.65, 7.48], "O58": [10.7, 8.15, 10.39], "O59": [0.53, 3.49, 7.22], "O60": [8.59, 10.71, 9.57], "O61": [8.31, 6.47, 10.85], "O62": [1.35, 8.34, 2.83], "O63": [5.57, 7.18, 9.95], "O64": [4.28, 2.88, 10.47], "O65": [8.04, 4.44, 2.07], "O66": [5.87, 3.84, 6.74], "O67": [10.41, 8.63, 4.76], "O68": [6.79, 1.08, 0.3], "O69": [8.05, 3.19, 9.64], "O70": [8.78, 9.86, 6.69], "O71": [3.44, 1.49, 2.39], "O72": [2.33, 7.25, 7.62], "O73": [7.53, 2.31, 4.31], "O74": [1.0, 10.54, 6.13], "O75": [5.95, 4.93, 4.22], "O76": [0.12, 3.72, 0.63], "O77": [2.59, 4.58, 6.71], "O78": [10.08, 1.5, 10.01], "O79": [9.78, 1.59, 7.48], "O80": [2.48, 4.45, 4.0], "O81": [8.9, 7.62, 2.83], "O82": [6.11, 8.03, 4.27], "O83": [0.55, 2.24, 2.78], "O84": [1.88, 9.37, 0.04], "O85": [9.94, 5.39, 8.88], "O86": [7.17, 5.76, 8.25], "O87": [0.75, 9.53, 8.53], "O88": [5.77, 2.88, 2.13], "O89": [6.55, 10.82, 5.9], "Zr90": [4.49, 7.41, 8.03], "Zr91": [0.79, 5.48, 7.75], "Zr92": [1.76, 7.99, 9.61], "Zr93": [8.18, 0.37, 4.97], "Zr94": [7.35, 2.85, 0.66], "Zr95": [2.52, 10.81, 1.46], "Zr96": [4.41, 5.19, -0.19], "Zr97": [9.41, 3.4, 3.21], "Zr98": [10.46, 10.26, 10.58], "Zr99": [5.48, 1.82, 6.74], "Zr100": [9.79, 6.57, 4.32], "Zr101": [1.53, 4.06, 2.33], "Zr102": [7.21, 5.27, 6.0], "Zr103": [2.76, 5.99, 5.14], "Zr104": [10.26, 9.55, 2.82], "Zr105": [10.56, 6.12, 10.76], "Zr106": [4.77, 8.91, 11.19], "Zr107": [3.39, 1.39, 9.45], "Zr108": [0.95, 8.51, 6.37], "Zr109": [7.04, 10.16, 8.16], "Cl110": [1.82, 1.35, 8.07]}}, "gap_in_hse06_ev": 5.17, "gap_in_r2scan_ev": 4.0, "levels": [{"charges": "+1/0", "above_valence_edge_in_hse06_ev": 4.5, "below_conduction_edge_in_hse06_ev": 0.67, "above_valence_edge_in_r2scan_ev": 3.62, "notes_on_hse06": ["Here a carrier lies mainly on the film's atoms beyond the defect's first neighbours at charge 0, in a trap that the film has anyway or that the defect made."]}, {"charges": "0/−1", "above_valence_edge_in_hse06_ev": 4.56, "below_conduction_edge_in_hse06_ev": 0.62, "above_valence_edge_in_r2scan_ev": 3.76, "notes_on_hse06": ["Here a carrier lies mainly on the film's atoms beyond the defect's first neighbours at charge 0 and −1, in a trap that the film has anyway or that the defect made."]}], "states_in_hse06": [{"charge": "+1", "unpaired_electrons": 0, "lowest_of_the_charges_tried_at_fermi_levels": "below 4.50 eV", "formation_energy_in_hse06_ev": -0.78, "formation_energy_in_r2scan_ev": 0.01, "correction_included_in_hse06_ev": 0.15, "bonds_of_the_added_Cl": "Al at 2.16, Zr at 2.78 Å", "other_minima": [{"uncorrected_energy_over_this_in_hse06_ev": 0.36, "unpaired_electrons": 0}], "unpaired_electrons_tried_in_either_method": [0], "starts": {"HSE06": 2, "r²SCAN": 8}, "largest_force_ev_per_angstrom": 0.02, "relaxed_positions_of_atoms_that_moved_over_0.15_angstrom": {"Al15": [-0.23, 1.81, 0.98], "Al19": [2.24, 3.27, 5.92], "O21": [9.9, 2.25, 5.04], "O23": [3.67, 8.69, 9.39], "O25": [4.18, 10.6, 0.25], "O26": [5.0, 0.67, 7.9], "O27": [4.78, 2.12, 4.56], "O28": [2.07, 1.74, 5.06], "O30": [3.68, 6.54, 3.34], "O40": [10.3, 11.05, 3.92], "O42": [3.57, 6.88, 0.47], "O43": [6.15, 9.95, 9.87], "O44": [1.34, 5.85, 1.55], "O46": [8.89, 2.21, 1.57], "O47": [7.43, 1.42, 7.46], "O52": [3.78, 2.88, 6.86], "O54": [1.6, 1.89, 0.87], "O56": [3.62, 8.84, 2.11], "O59": [0.63, 3.56, 6.78], "O63": [5.69, 7.31, 9.92], "O66": [6.0, 3.89, 6.88], "O68": [6.55, 1.11, 0.09], "O71": [3.56, 1.3, 2.36], "O72": [2.37, 7.41, 7.63], "O76": [-0.11, 3.76, 0.86], "O77": [2.6, 4.89, 6.87], "O78": [9.98, 1.53, 10.19], "O79": [10.01, 1.73, 7.67], "O80": [2.37, 4.28, 4.33], "O83": [0.29, 2.21, 3.0], "O85": [10.06, 5.23, 8.93], "Zr97": [9.28, 3.44, 3.31], "Zr99": [5.58, 1.94, 6.46], "Zr101": [1.42, 3.9, 2.34], "Zr106": [4.74, 8.76, 11.26], "Zr107": [4.66, 1.0, 9.83], "Zr109": [7.14, 10.23, 7.96], "Cl110": [2.11, 1.4, 8.77]}}, {"charge": "0", "unpaired_electrons": 1, "carriers": "some trapped elsewhere in the film", "lowest_of_the_charges_tried_at_fermi_levels": "above 4.50 eV and below 4.56 eV", "formation_energy_in_hse06_ev": 3.72, "formation_energy_in_r2scan_ev": 3.63, "bonds_of_the_added_Cl": "Al at 2.16, Zr at 2.79 Å", "atoms_with_most_spin": [{"atom": "Zr90", "spin": 0.26, "from_the_added_atom_angstrom": 5.3, "bonds": "O at 2.07, O at 2.10, O at 2.15, O at 2.16, O at 2.23, O at 2.26 Å"}, {"atom": "Zr96", "spin": 0.24, "from_the_added_atom_angstrom": 4.8, "bonds": "O at 1.97, O at 2.03, O at 2.14, O at 2.18, O at 2.48, O at 2.49 Å"}, {"atom": "Zr92", "spin": 0.16, "from_the_added_atom_angstrom": 4.3, "bonds": "O at 2.06, O at 2.08, O at 2.15, O at 2.16, O at 2.21, O at 2.21, O at 2.36 Å"}], "other_minima": [{"uncorrected_energy_over_this_in_hse06_ev": 0.25, "unpaired_electrons": 1}], "unpaired_electrons_tried_in_either_method": [1], "starts": {"HSE06": 3, "r²SCAN": 18}, "largest_force_ev_per_angstrom": 0.025, "relaxed_positions_of_atoms_that_moved_over_0.15_angstrom": {"Al15": [-0.25, 1.81, 0.96], "Al19": [2.24, 3.28, 5.91], "O21": [9.92, 2.28, 5.04], "O23": [3.74, 8.85, 9.36], "O25": [4.21, 10.68, 0.33], "O26": [5.03, 0.69, 7.9], "O27": [4.81, 2.11, 4.55], "O28": [2.06, 1.75, 5.08], "O40": [10.3, 11.07, 3.93], "O41": [4.41, 5.3, 8.7], "O43": [6.17, 9.94, 9.89], "O46": [8.88, 2.23, 1.55], "O47": [7.46, 1.39, 7.41], "O52": [3.8, 2.86, 6.81], "O54": [1.56, 1.91, 0.82], "O58": [10.82, 8.12, 10.5], "O59": [0.65, 3.57, 6.8], "O66": [6.03, 3.87, 6.81], "O68": [6.6, 1.11, 0.07], "O76": [-0.12, 3.77, 0.88], "O77": [2.62, 4.89, 6.84], "O78": [9.98, 1.5, 10.17], "O79": [10.04, 1.71, 7.67], "O80": [2.38, 4.28, 4.31], "O83": [0.3, 2.21, 2.99], "O85": [10.07, 5.23, 8.94], "Zr92": [1.9, 7.99, 9.68], "Zr99": [5.6, 1.92, 6.44], "Zr101": [1.44, 3.9, 2.32], "Zr107": [4.68, 1.02, 9.83], "Zr109": [7.12, 10.19, 7.95], "Cl110": [2.14, 1.4, 8.75]}}, {"charge": "−1", "unpaired_electrons": 0, "carriers": "some trapped elsewhere in the film", "lowest_of_the_charges_tried_at_fermi_levels": "above 4.56 eV", "formation_energy_in_hse06_ev": 8.28, "formation_energy_in_r2scan_ev": 7.39, "correction_included_in_hse06_ev": 0.17, "bonds_of_the_added_Cl": "Al at 2.16, Zr at 2.78 Å", "trapped_pairs": [{"what": "a pair of electrons", "mainly_on": [{"atom": "Zr90", "share": 0.24, "from_the_added_atom_angstrom": 5.3, "bonds": "O at 2.11, O at 2.13, O at 2.15, O at 2.19, O at 2.25, O at 2.31 Å"}, {"atom": "Zr96", "share": 0.23, "from_the_added_atom_angstrom": 4.9, "bonds": "O at 1.97, O at 2.13, O at 2.13, O at 2.25, O at 2.42, O at 2.64, O at 2.65 Å"}, {"atom": "Zr92", "share": 0.17, "from_the_added_atom_angstrom": 4.4, "bonds": "O at 2.05, O at 2.12, O at 2.16, O at 2.21, O at 2.26, O at 2.26, O at 2.32 Å"}]}], "other_minima": [{"uncorrected_energy_over_this_in_hse06_ev": 0.39, "unpaired_electrons": 2}], "unpaired_electrons_tried_in_either_method": [0, 2], "starts": {"HSE06": 2, "r²SCAN": 29}, "largest_force_ev_per_angstrom": 0.028, "relaxed_positions_of_atoms_that_moved_over_0.15_angstrom": {"Al12": [4.4, 4.51, 7.1], "Al15": [-0.27, 1.79, 0.95], "Al19": [2.24, 3.29, 5.91], "O21": [9.91, 2.29, 5.03], "O23": [3.77, 8.92, 9.35], "O25": [4.23, 10.69, 0.36], "O26": [5.05, 0.7, 7.9], "O27": [4.81, 2.11, 4.53], "O28": [2.05, 1.76, 5.08], "O29": [8.68, 4.07, 6.98], "O31": [4.69, 6.13, 6.16], "O40": [10.29, 11.08, 3.93], "O41": [4.48, 5.27, 8.64], "O43": [6.18, 9.93, 9.89], "O44": [1.3, 5.88, 1.61], "O46": [8.87, 2.24, 1.52], "O47": [7.48, 1.38, 7.37], "O52": [3.8, 2.86, 6.78], "O53": [1.59, 5.72, 9.71], "O54": [1.54, 1.9, 0.79], "O58": [10.84, 8.09, 10.49], "O59": [0.65, 3.58, 6.8], "O66": [6.05, 3.85, 6.76], "O68": [6.61, 1.11, 0.04], "O76": [-0.13, 3.77, 0.88], "O77": [2.63, 4.89, 6.84], "O78": [9.98, 1.48, 10.15], "O79": [10.05, 1.72, 7.66], "O80": [2.37, 4.28, 4.31], "O83": [0.29, 2.2, 2.98], "O85": [10.08, 5.24, 8.94], "O89": [6.62, 10.79, 5.75], "Zr92": [2.01, 7.94, 9.71], "Zr94": [7.22, 2.98, 0.58], "Zr96": [4.23, 5.34, -0.37], "Zr99": [5.61, 1.91, 6.41], "Zr101": [1.44, 3.89, 2.31], "Zr107": [4.67, 1.0, 9.83], "Zr109": [7.1, 10.18, 7.94], "Cl110": [2.15, 1.39, 8.73]}}]}